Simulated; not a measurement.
{"material": "amorphous SiO₂/largely crystalline HfO₂ with an oxide layer of 75% Sr and 25% Ti", "family": "dipole layers between amorphous silica and largely crystalline hafnia", "design": {"dopant": "Ti", "codopant": "Sr", "share": 75}, "added_cations_1e14_per_cm2": {"Sr": 5.44, "Ti": 1.81}, "method": "Learned potentials made this structure. NEP89 quenched the two films, and PET-MAD relaxed them, and then, with every mass set to 25 u, melted the middle of the stack at 5000 K, held it at 3200 K for 4.5 ps, cooled it to 1400 K in 9 ps and then to 100 K, and relaxed it. r²SCAN at 500 eV (PAW, Γ point, dipole correction) then relaxed it for up to 12 steps, towards 0.12 eV/Å. Atoms tagged 0 stayed where the potentials put them, and those tagged 2 moved as one body. The undoped stacks' and crystalline oxides' values were calculated beforehand in the DFT code, with the same PAW files. A threshold shift is the vacuum step of a blank, which is the same stack with a layer of HfO₂, less this stack's.", "check_against_measurements": "This method missed its check: for six elements, differences between mean shifts were 0.32 V off, where 0.25 was allowed and predicting no change gives 0.44. That supports a large change's direction, and not its size. The other quantities are unchecked. Measured with Sr alone, in other stacks: the most negative of five caps of unknown dose (Kirsch et al., Applied Physics Letters, 2008), whose shifts were 0.25 to 0.6 V in size (Sivasubramani et al., VLSI Symposium 2007). Measured with Ti alone, in other stacks: about +0.25 V for 1 nm of its oxide (Maeng et al., Applied Physics Letters 96, 082905, 2010).", "limits": "There is no silicon channel, gate metal or fixed charge, and the layer was put at the interface by hand. The potentials have no explicit long-range electrostatics. PET-MAD's energies favour large dipoles more than r²SCAN's do, so it probably exaggerates differences between layers. The slab's free faces can set its gap. The melt's height is fixed by an assumed volume for each oxide, which the added thickness mostly repeats.", "note": "This is one small glass. Its step scatters from glass to glass by 0.6 to 1.2 V, depending on the layer, so only the mean of many is a prediction. A state's shares are as the DFT code divides it among the atoms, and another division would give other shares.", "zero_of_the_shifts": "The blank only adds HfO₂ to HfO₂, which should shift nothing, yet its vacuum step lies 0.26 ± 0.05 V from that of the stack with no layer, for an unknown cause. So the zero of these shifts is unsure by about that much, and those from the blank were mostly more negative than the measured ones.", "threshold_shift_of_all_cells_V": {"mean": -0.927, "standard_error": 0.08, "cells": 128, "mean_from_the_stack_with_no_layer": -0.662}, "r2SCAN": {"vacuum_step_hafnia_less_silica_eV": -2.141, "slab_gap_eV": 2.998, "highest_filled_state_shares": {"Si": 0.05, "O": 0.94, "Hf": 0.0, "Ti": 0.0, "Sr": 0.02}, "lowest_empty_state_shares": {"Si": 0.0, "O": 0.4, "Hf": 0.6, "Ti": 0.0, "Sr": 0.0}, "threshold_shift_V": 0.668, "largest_force_left_eV_per_angstrom": 0.089, "dopants": {"Sr": {"effective_coordination_number": 5.11, "oxygen_bond_angstrom": 2.529, "share_of_its_oxygens_on_Si": 0.6, "share_of_its_oxygens_on_Hf": 0.36}, "Ti": {"effective_coordination_number": 3.65, "oxygen_bond_angstrom": 1.828, "share_of_its_oxygens_on_Si": 0.12, "share_of_its_oxygens_on_Hf": 0.5}}, "Si_O_Si_bridges": 44, "oxygens_on_one_Si": 8, "O_O_bonds": 0}, "structure_from_the_learned_potentials": {"cell_angstrom": [10.5, 10.5, 29.0], "elements": "Si Si O O O O O Si O O Si O O O Si O O O Si O O Si Si O O O O Si O O O O Si O Si O Si O Si O O O O O Si O Si Si Si O O Si Si O O O O O O Si O O O O O Si O Si Si O Si O O O O Hf O Hf Hf Hf O O O O O O Hf Hf Hf O O O Hf Hf Hf O O O O O Hf O O O O Hf Hf O O Hf O Hf O O O Hf Hf O O O Hf Hf O O Hf O Hf Hf O Hf O Hf O O O O O O O O O O O O O O Ti O Sr Sr O O Sr Sr Sr O O Ti Sr O O O", "tags": "000111010100000011001001000110110001111011011111100000000101101100010110222122122112112112122112112122221111222212121212121111222122111111112222111111111111111111", "positions_angstrom": [[7.484, 8.54, 6.175], [7.099, 0.85, 6.164], [1.597, 6.34, 5.833], [5.369, 10.117, 11.673], [6.486, 4.776, 9.745], [2.656, 5.32, 14.279], [4.735, 9.194, 8.842], [1.914, 8.812, 11.637], [6.748, 2.186, 5.298], [10.144, 0.897, 11.259], [2.865, 2.581, 6.3], [6.34, 3.605, 7.408], [8.898, 7.745, 6.222], [1.711, 3.65, 5.864], [1.023, 4.974, 6.475], [5.766, 0.5, 7.064], [3.887, 5.716, 11.956], [2.697, 3.217, 16.097], [5.43, 6.338, 5.939], [4.28, 2.982, 5.66], [7.109, 1.584, 11.838], [6.027, 9.98, 8.314], [9.657, 0.68, 7.994], [9.859, 3.341, 11.292], [5.428, 6.012, 7.554], [2.886, 7.628, 7.79], [1.308, 4.886, 8.077], [2.823, 5.069, 10.907], [2.17, 6.204, 9.954], [9.919, 5.189, 6.283], [6.73, 0.261, 9.53], [1.617, 4.478, 11.798], [6.574, 5.019, 8.191], [10.076, 2.051, 8.788], [5.82, 3.424, 5.867], [1.606, 2.304, 10.183], [6.822, 0.189, 11.147], [4.103, 1.666, 12.924], [3.318, 6.527, 13.288], [6.456, 7.503, 5.509], [3.902, 1.252, 10.236], [10.239, 5.672, 10.393], [7.07, 8.876, 7.724], [2.082, 7.539, 12.682], [3.487, 4.564, 15.529], [10.067, 5.356, 13.154], [0.004, 4.788, 11.746], [4.038, 0.595, 11.766], [9.639, 9.934, 10.785], [3.097, 2.569, 7.9], [2.08, 8.963, 5.704], [1.762, 10.338, 6.534], [2.645, 7.499, 6.185], [8.332, 1.097, 7.184], [2.472, 10.2, 7.978], [7.482, 9.965, 5.364], [10.321, 6.966, 8.234], [2.502, 8.719, 10.156], [4.007, 6.961, 5.496], [0.746, 5.982, 9.159], [2.711, 10.119, 12.233], [2.395, 1.121, 5.78], [9.591, 9.996, 9.158], [3.628, 3.878, 10.145], [0.201, 0.15, 6.864], [9.241, 6.435, 7.112], [7.943, 5.784, 7.804], [0.019, 2.198, 10.355], [3.154, 8.936, 8.712], [0.258, 8.936, 11.503], [3.061, 2.465, 9.523], [5.884, 4.93, 5.211], [5.611, 4.272, 21.772], [5.613, 7.772, 21.766], [8.138, 0.778, 21.966], [0.27, 7.917, 19.581], [8.135, 7.776, 21.963], [4.354, 0.772, 23.349], [5.566, 0.617, 19.63], [9.604, 4.274, 23.361], [2.884, 7.769, 21.956], [3.871, 1.176, 18.682], [1.956, 7.796, 18.291], [0.364, 0.785, 21.768], [9.587, 6.204, 19.506], [1.52, 5.982, 20.167], [4.356, 4.27, 23.355], [7.93, 2.564, 18.176], [2.878, 9.7, 18.198], [5.644, 2.524, 23.729], [9.382, 2.556, 19.829], [0.36, 4.272, 21.778], [9.604, 7.775, 23.35], [8.726, 6.272, 17.478], [10.424, 4.347, 19.626], [3.205, 2.518, 23.784], [9.512, 9.62, 19.792], [1.424, 0.762, 17.786], [0.396, 9.526, 23.712], [0.024, 1.634, 15.08], [1.772, 9.522, 22.245], [0.362, 7.771, 21.768], [2.888, 0.775, 21.959], [3.205, 9.52, 23.77], [9.418, 0.92, 17.927], [0.122, 0.845, 19.637], [5.586, 4.431, 19.58], [10.05, 6.178, 16.107], [8.454, 6.03, 23.783], [9.608, 0.776, 23.353], [5.615, 0.782, 21.77], [1.768, 2.522, 22.258], [3.702, 3.987, 19.036], [5.644, 9.523, 23.717], [1.55, 9.674, 20.065], [7.02, 6.024, 22.255], [2.514, 2.615, 18.188], [8.136, 4.275, 21.975], [4.975, 4.163, 15.124], [3.206, 6.025, 23.781], [5.902, 7.766, 19.668], [7.023, 9.526, 22.253], [1.495, 2.473, 19.994], [3.481, 5.742, 16.646], [8.265, 9.62, 18.097], [6.514, 2.525, 20.04], [4.353, 7.769, 23.345], [1.768, 6.019, 22.257], [8.457, 9.525, 23.781], [2.697, 5.885, 18.5], [0.395, 6.027, 23.729], [7.02, 2.526, 22.26], [7.822, 2.675, 16.141], [9.673, 8.126, 17.851], [6.893, 9.552, 20.136], [6.395, 3.946, 17.89], [6.831, 5.975, 20.151], [7.024, 7.922, 17.978], [0.933, 9.562, 15.393], [4.54, 6.379, 19.122], [8.456, 2.524, 23.789], [5.644, 6.023, 23.721], [0.396, 2.522, 23.732], [2.885, 4.271, 21.972], [7.252, 5.872, 16.097], [9.107, 4.275, 17.977], [10.367, 0.24, 16.178], [4.413, 7.367, 14.003], [10.266, 7.636, 14.304], [8.311, 1.664, 13.907], [7.362, 3.91, 13.886], [8.701, 9.899, 16.024], [2.837, 0.554, 14.756], [5.227, 7.546, 16.121], [0.228, 4.101, 15.309], [4.496, 9.258, 19.347], [3.758, 9.56, 16.514], [6.81, 4.163, 15.531], [5.956, 3.779, 11.763], [1.282, 4.34, 18.087], [8.158, 9.678, 11.443], [6.822, 0.7, 18.107]]}, "structure_after_r2SCAN": {"cell_angstrom": [10.5, 10.5, 29.0], "elements": "Si Si O O O O O Si O O Si O O O Si O O O Si O O Si Si O O O O Si O O O O Si O Si O Si O Si O O O O O Si O Si Si Si O O Si Si O O O O O O Si O O O O O Si O Si Si O Si O O O O Hf O Hf Hf Hf O O O O O O Hf Hf Hf O O O Hf Hf Hf O O O O O Hf O O O O Hf Hf O O Hf O Hf O O O Hf Hf O O O Hf Hf O O Hf O Hf Hf O Hf O Hf O O O O O O O O O O O O O O Ti O Sr Sr O O Sr Sr Sr O O Ti Sr O O O", "tags": "000111010100000011001001000110110001111011011111100000000101101100010110222122122112112112122112112122221111222212121212121111222122111111112222111111111111111111", "positions_angstrom": [[7.484, 8.54, 6.175], [7.099, 0.85, 6.164], [1.597, 6.34, 5.833], [5.406, 10.247, 11.699], [6.484, 4.797, 9.738], [2.819, 5.65, 14.072], [4.735, 9.194, 8.842], [1.966, 9.042, 11.612], [6.748, 2.186, 5.298], [10.124, 0.998, 11.261], [2.865, 2.581, 6.3], [6.34, 3.605, 7.408], [8.898, 7.745, 6.222], [1.711, 3.65, 5.864], [1.023, 4.974, 6.475], [5.766, 0.5, 7.064], [3.961, 5.931, 11.755], [2.942, 3.699, 15.884], [5.43, 6.338, 5.939], [4.28, 2.982, 5.66], [7.166, 1.709, 11.746], [6.027, 9.98, 8.314], [9.657, 0.68, 7.994], [9.96, 3.411, 11.33], [5.428, 6.012, 7.554], [2.886, 7.628, 7.79], [1.308, 4.886, 8.077], [2.876, 5.184, 10.814], [2.172, 6.295, 9.887], [9.919, 5.189, 6.283], [6.748, 0.257, 9.524], [1.717, 4.574, 11.754], [6.574, 5.019, 8.191], [10.076, 2.051, 8.788], [5.82, 3.424, 5.867], [1.644, 2.335, 10.189], [6.861, 0.28, 11.141], [4.196, 1.963, 12.7], [3.474, 6.806, 13.071], [6.456, 7.503, 5.509], [3.98, 1.32, 10.125], [10.272, 5.71, 10.386], [7.07, 8.876, 7.724], [2.173, 7.777, 12.624], [3.737, 5.018, 15.287], [10.193, 5.495, 13.136], [0.109, 4.883, 11.744], [4.115, 0.762, 11.675], [9.636, 10.025, 10.795], [3.097, 2.569, 7.9], [2.08, 8.963, 5.704], [1.762, 10.338, 6.534], [2.645, 7.499, 6.185], [8.332, 1.097, 7.184], [2.472, 10.2, 7.978], [7.482, 9.965, 5.364], [10.321, 6.966, 8.234], [2.506, 8.792, 10.152], [4.007, 6.961, 5.496], [0.755, 6.003, 9.134], [2.747, 10.373, 12.147], [2.395, 1.121, 5.78], [9.608, 10.02, 9.175], [3.642, 3.963, 10.072], [0.201, 0.15, 6.864], [9.241, 6.435, 7.112], [7.943, 5.784, 7.804], [0.056, 2.262, 10.332], [3.154, 8.936, 8.712], [0.302, 9.098, 11.531], [3.088, 2.529, 9.499], [5.884, 4.93, 5.211], [5.796, 4.978, 21.401], [5.799, 8.479, 21.395], [8.324, 1.485, 21.595], [0.472, 8.6, 19.211], [8.321, 8.483, 21.592], [4.54, 1.478, 22.978], [5.782, 1.314, 19.27], [9.79, 4.981, 22.99], [3.07, 8.475, 21.586], [4.086, 1.83, 18.361], [2.167, 8.46, 17.939], [0.549, 1.491, 21.397], [9.793, 6.899, 19.164], [1.723, 6.661, 19.799], [4.541, 4.976, 22.984], [8.155, 3.241, 17.815], [3.085, 10.359, 17.871], [5.83, 3.23, 23.358], [9.584, 3.226, 19.457], [0.546, 4.979, 21.407], [9.79, 8.482, 22.979], [8.899, 6.959, 17.159], [10.636, 5.034, 19.276], [3.39, 3.224, 23.413], [9.708, 10.306, 19.454], [1.633, 1.408, 17.46], [0.582, 10.233, 23.341], [0.324, 2.14, 14.756], [1.958, 10.229, 21.874], [0.548, 8.477, 21.397], [3.074, 1.482, 21.588], [3.391, 10.226, 23.399], [9.613, 1.57, 17.571], [0.315, 1.511, 19.274], [5.804, 5.124, 19.204], [10.308, 6.795, 15.91], [8.64, 6.736, 23.412], [9.793, 1.482, 22.982], [5.801, 1.489, 21.399], [1.954, 3.229, 21.887], [3.91, 4.663, 18.75], [5.83, 10.23, 23.346], [1.75, 10.353, 19.713], [7.206, 6.731, 21.884], [2.751, 3.255, 17.926], [8.322, 4.982, 21.604], [5.199, 4.573, 14.843], [3.392, 6.731, 23.41], [6.086, 8.452, 19.297], [7.209, 10.233, 21.882], [1.678, 3.162, 19.674], [3.763, 6.263, 16.331], [8.423, 10.301, 17.771], [6.727, 3.223, 19.682], [4.539, 8.476, 22.974], [1.954, 6.726, 21.886], [8.643, 10.232, 23.41], [2.906, 6.552, 18.132], [0.58, 6.733, 23.358], [7.206, 3.232, 21.889], [8.216, 3.42, 15.779], [9.851, 8.832, 17.51], [7.106, 10.244, 19.748], [6.625, 4.628, 17.522], [7.036, 6.676, 19.78], [7.204, 8.586, 17.604], [1.035, 10.035, 15.091], [4.747, 7.066, 18.736], [8.642, 3.231, 23.418], [5.83, 6.73, 23.35], [0.582, 3.228, 23.361], [3.07, 4.978, 21.601], [7.511, 6.52, 15.674], [9.311, 4.968, 17.669], [10.517, 0.756, 15.846], [4.642, 7.632, 13.672], [10.382, 8.038, 13.997], [8.689, 2.333, 13.461], [7.475, 4.454, 13.488], [8.809, 10.549, 15.696], [2.842, 1.234, 14.542], [5.446, 8.212, 15.702], [0.371, 4.576, 15.346], [4.702, 9.949, 19.018], [3.936, 10.183, 16.181], [7.062, 4.785, 15.138], [5.851, 3.882, 11.72], [1.496, 4.992, 17.741], [8.177, 9.757, 11.467], [7.011, 1.412, 17.731]]}, "run_times": ["melt and quench of 2 cells with the learned potential PET-MAD, 64 runs (162 atoms): 2,042 to 5,028 s each on 4 vCPUs (AMD EPYC, Intel Xeon).", "r²SCAN relaxation, 128 runs (162 atoms): 118 to 1,230 s each on 16 vCPUs (AMD EPYC, Intel Xeon).", "HSE06 single point, 4 runs (162 atoms): 370 to 527 s each on 16 vCPUs (AMD EPYC)."]}